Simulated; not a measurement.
{"material": "Pm-3m ErMg(100) on Fm-3m PaN(100)", "family": "joints between two conductors", "design": {"substrate": "PaN", "film": "ErMg", "fit": 1}, "method": "One abrupt interface between two stoichiometric slabs in vacuum, at 0 K, with the film strained to the substrate. Indices are on the axes of each space group's standard setting. Each crystal was relaxed beforehand in r²SCAN+rVV10 in VASP. The learned potential PET-MAD ranked its faces and endings, and with D3 chose the arrangement, and but for magnetic metals and some other magnets set the film's thinning and inner displacements and each slab's far face, which DFT holds as they are. r²SCAN+rVV10 in our DFT code (PAW, 480 eV, dipole correction) relaxed up to 6 Å on each side of the interface, and the same atoms of each slab alone, for up to three pairs of endings. The values are those of the pair with the highest work of separation less the cost of its two cuts, which is the potential's less what the bare slabs gain in DFT.", "check_against_measurements": {"summary": "The works were compared with published values for 30 pairs. The 6 pairs of solid elements, whose values rest on estimated surface energies, were 0.27 J/m² off (root mean square), but the 24 of a metal on a carbide, nitride or boride, mostly measured as liquid drops and then raised by 28% (the median by which the solid metals' calculated surface energies exceed their liquids' measured surface tensions), were 1.3 J/m² too high on average, and their differences hardly beat predicting none (1.15 against 1.26 J/m²). The work functions of 41 faces, nearly all of elements, were 0.31 eV off, and 0.11 eV too low on average. Works between other compounds, and the distance, are unchecked. About a fifth of the library was added after this comparison: most of its magnets, ordered alloys and semimetals, every crystal of over 24 atoms, and those with Pr, Nd or a noble gas.", "properties": {"work of separation": {"bar": "missed, with an error in a change of 1.18 J/m², against a bar of 0.45 and 1.44 for predicting no change", "least_change_taken_as_resolved": "1.45 J/m²"}, "contact potential": {"bar": "missed, with an error in a change of 0.41 eV, against a bar of 0.30 and 0.82 for predicting no change", "least_change_taken_as_resolved": "0.45 eV"}}}, "known_limit": "Where our DFT code holds a lanthanide's 4f shell in the core, it uses pslibrary's PAW files with an added f projector. That projector was set by agreement with VASP, so a repeat in VASP isn't wholly independent.", "warnings": ["The 4f electrons of Er are held in the core, as for a trivalent atom, by pslibrary's PAW files with an added f projector that was set by agreement with VASP.", "Nothing tests how far the two crystals would react in time, or whether this interface could be grown. Other faces, endings or oxygen contents can give very different values."], "substrate": {"formula": "PaN", "space_group": "Fm-3m", "lattice_lengths_A": [4.935, 4.935, 4.935], "face": "(100)", "cells_in_the_ending": 1, "outer_planes_before_relaxing": "PaN, PaN at 2.5 Å", "on_the_relaxed_bare_face": "each element's outermost atom lies at a depth of 0.0 Å for N and 0.1 Å for Pa", "bare_work_function_eV": 2.68}, "film": {"formula": "ErMg", "space_group": "Pm-3m", "lattice_lengths_A": [3.749, 3.749, 3.749], "face": "(100)", "cells_in_the_ending": 1, "outer_planes_before_relaxing": "Er, Mg at 1.9 Å", "on_the_relaxed_bare_face": "each element's outermost atom lies at a depth of 0.0 Å for Er and 1.7 Å for Mg", "note": "The lattice lengths are the unstrained crystal's, and the bare levels the strained film's.", "bare_work_function_eV": 3.07}, "fit": "4 cells of ErMg(100) on 5 of PaN(100), with [001] along [01-3], in 60.9 Å² and 82 atoms; the film is strained by +4.1% and +4.1% in the plane and −4.6% along its normal", "values": {"work_of_separation_J_per_m2": 2.22, "shortest_distance_across_A": 2.31, "contact_potential_eV": 0.39}, "standard_errors": {}, "definitions": {"work_of_separation_J_per_m2": "The energy to part the interface into two relaxed slabs, with the film still strained.", "shortest_distance_across_A": "The shortest distance between an atom of the substrate and one of the film.", "contact_potential_eV": "The film's work function less the substrate's, on the bare faces that join."}, "search": ["the learned potential PET-MAD, with D3's dispersion, relaxed 32 placings of 2 pairs of endings, and has a work of separation of 2.02 J/m² for this one", "PaN ends, before relaxing and in one cell of its face, in PaN, PaN at 2.5 Å", "ErMg ends, before relaxing and in one cell of its face, in Er, Mg at 1.9 Å", "the potential has no spin, and was given Y in place of Er"], "other_endings": ["in the same DFT with ErMg ending in Mg, Er at 1.9 Å, which ranks 0.59 J/m² behind: contact potential +0.92 eV and work of separation 1.62 J/m², with a bare work function of 3.59 eV for ErMg and Mg–N nearest across (its joined cell's furthest atom, of Er, moved 1.44 Å; less sure, for a rearranged joined cell)"], "bonding": "shortest distance across 2.31 Å (Er–N, the film's atom first); contacts within 1.17 times their covalent radii and 0.7 Å of both atoms' shortest: Er–N 6.6 per nm² at 2.31–2.32 Å", "structure": {"cell_A": [[3.49, 6.98, 0.0], [-6.98, 3.49, 0.0], [0.0, 0.0, 38.4]], "symbols": "Pa N Pa N Pa N Pa N Pa N Pa N Pa N Pa N Pa N Pa N Pa N Pa N Pa N Pa N Pa N Pa N Pa N Pa N Pa N Pa N Pa N Pa N Pa N Pa N Pa N Mg Er Mg Er Mg Er Mg Er Mg Er Mg Er Mg Er Mg Er Mg Er Mg Er Mg Er Mg Er Mg Er Mg Er Mg Er Mg Er", "substrate_atoms": 50, "positions_from_the_learned_potential_A": [[-3.5, 3.48, 6.63], [-1.78, 5.23, 6.55], [-1.75, 5.23, 9.01], [-3.5, 3.49, 8.92], [-3.49, 3.49, 11.46], [-1.74, 5.23, 11.46], [-1.74, 5.23, 13.85], [-3.5, 3.49, 13.99], [-3.46, 3.47, 16.35], [-1.75, 5.24, 16.11], [-3.5, 6.97, 6.63], [-1.78, 8.72, 6.55], [-1.75, 8.72, 9.01], [-3.5, 6.98, 8.92], [-3.49, 6.98, 11.46], [-1.74, 8.72, 11.46], [-1.75, 8.74, 13.93], [-3.5, 6.98, 13.97], [-3.51, 6.95, 16.32], [-1.79, 8.68, 16.38], [3.48, 6.97, 6.63], [-5.27, 5.23, 6.55], [-5.24, 5.23, 9.01], [3.48, 6.98, 8.92], [0.0, 0.0, 11.46], [-5.23, 5.23, 11.46], [-5.25, 5.22, 13.93], [3.48, 6.98, 13.99], [-0.0, 0.0, 16.42], [-5.19, 5.2, 16.4], [-0.01, 3.48, 6.63], [1.71, 5.23, 6.55], [1.74, 5.23, 9.01], [-0.01, 3.49, 8.92], [-0.0, 3.49, 11.46], [1.74, 5.23, 11.46], [1.76, 5.24, 13.93], [-0.0, 3.49, 13.99], [0.04, 3.51, 16.35], [1.67, 5.28, 16.38], [-0.01, 6.97, 6.63], [-1.78, 1.74, 6.55], [-1.75, 1.74, 9.01], [-0.01, 6.98, 8.92], [-0.0, 6.98, 11.46], [-1.74, 1.74, 11.46], [-1.74, 1.73, 13.93], [-0.01, 6.99, 13.98], [-0.04, 7.01, 16.34], [-1.72, 1.81, 16.4], [-0.08, 8.73, 31.85], [-2.7, 7.86, 29.98], [-0.08, 8.73, 28.13], [-2.7, 7.86, 26.33], [-0.08, 8.73, 24.54], [-2.72, 7.8, 22.65], [-0.07, 8.75, 21.05], [-2.07, 8.36, 18.86], [-1.83, 5.24, 31.85], [-4.45, 4.37, 29.98], [-1.83, 5.24, 28.13], [-4.45, 4.37, 26.33], [-1.83, 5.24, 24.54], [-4.39, 4.36, 22.69], [-1.75, 5.24, 20.35], [-4.86, 4.96, 18.88], [3.41, 6.98, 31.85], [0.79, 6.11, 29.98], [3.41, 6.98, 28.13], [0.79, 6.11, 26.33], [3.4, 6.98, 24.54], [0.75, 6.13, 22.68], [-0.03, 0.03, 20.92], [1.38, 5.52, 18.87], [1.66, 3.49, 31.85], [-0.96, 2.62, 29.98], [1.66, 3.49, 28.13], [-0.96, 2.62, 26.33], [1.66, 3.5, 24.54], [-0.97, 2.66, 22.72], [1.56, 3.46, 21.09], [-1.47, 2.12, 18.88]], "relaxed_positions_A": [[-3.5, 3.48, 6.63], [-1.78, 5.23, 6.55], [-1.75, 5.23, 9.01], [-3.5, 3.49, 8.92], [-3.49, 3.49, 11.46], [-1.74, 5.23, 11.46], [-1.74, 5.23, 13.86], [-3.49, 3.5, 13.94], [-3.46, 3.48, 16.34], [-1.75, 5.24, 16.16], [-3.5, 6.97, 6.63], [-1.78, 8.72, 6.55], [-1.75, 8.72, 9.01], [-3.5, 6.98, 8.92], [-3.49, 6.98, 11.46], [-1.74, 8.72, 11.46], [-1.75, 8.73, 13.92], [-3.48, 6.98, 13.94], [-3.5, 6.94, 16.34], [-1.75, 8.68, 16.42], [3.48, 6.97, 6.63], [-5.27, 5.23, 6.55], [-5.24, 5.23, 9.01], [3.48, 6.98, 8.92], [0.0, 0.0, 11.46], [-5.23, 5.23, 11.46], [-5.24, 5.23, 13.92], [3.49, 6.98, 13.94], [-0.0, 0.0, 16.39], [-5.19, 5.23, 16.42], [-0.01, 3.48, 6.63], [1.71, 5.23, 6.55], [1.74, 5.23, 9.01], [-0.01, 3.49, 8.92], [0.0, 3.49, 11.46], [1.74, 5.23, 11.46], [1.75, 5.24, 13.92], [-0.01, 3.49, 13.94], [0.01, 3.53, 16.34], [1.7, 5.24, 16.42], [-0.01, 6.97, 6.63], [-1.78, 1.74, 6.55], [-1.75, 1.74, 9.01], [-0.01, 6.98, 8.92], [0.0, 6.98, 11.46], [-1.74, 1.74, 11.46], [-1.74, 1.74, 13.92], [0.0, 6.97, 13.94], [-0.04, 6.99, 16.34], [-1.74, 1.79, 16.42], [-0.04, 8.72, 31.69], [-2.66, 7.85, 29.82], [-0.04, 8.73, 27.97], [-2.66, 7.86, 26.17], [-0.04, 8.73, 24.38], [-2.67, 7.8, 22.53], [-0.03, 8.74, 20.98], [-1.99, 8.52, 18.71], [-1.78, 5.24, 31.69], [-4.4, 4.36, 29.82], [-1.78, 5.24, 27.97], [-4.4, 4.37, 26.17], [-1.79, 5.24, 24.38], [-4.34, 4.36, 22.55], [-1.75, 5.23, 20.2], [-5.03, 5.0, 18.72], [3.45, 6.98, 31.69], [0.83, 6.11, 29.82], [3.45, 6.98, 27.97], [0.83, 6.11, 26.17], [3.45, 6.98, 24.38], [0.78, 6.13, 22.55], [-0.02, 0.01, 20.87], [1.53, 5.47, 18.71], [1.71, 3.49, 31.69], [-0.91, 2.62, 29.82], [1.7, 3.49, 27.97], [-0.91, 2.62, 26.17], [1.7, 3.49, 24.38], [-0.91, 2.67, 22.56], [1.67, 3.48, 20.99], [-1.51, 1.96, 18.72]], "largest_force_eV_per_A": 0.05}, "run_times": ["structure search with the learned potential PET-MAD and D3 (82 atoms): 146 s on 16 vCPUs (AMD EPYC).", "r²SCAN+rVV10 relaxation of a slab in our DFT code, 3 runs (50 to 82 atoms): 397 to 1,745 s each on 16 vCPUs (AMD EPYC).", "r²SCAN+rVV10 single point of a slab in our DFT code, 3 runs (50 to 82 atoms): 160 to 810 s each on 16 vCPUs (AMD EPYC, Intel Xeon).", "r²SCAN+rVV10 relaxation of a slab in our DFT code, 2 runs (32 atoms): 29 s each on 16 vCPUs (AMD EPYC).", "r²SCAN+rVV10 single point of a slab in our DFT code, 2 runs (32 atoms): 16 to 75 s each on 16 vCPUs (AMD EPYC, Intel Xeon)."]}